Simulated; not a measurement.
{"formula": "Tb2SiCl2", "space_group": "P-3m1", "property": "point defect", "of": {"defect": "Cl on Si's site"}, "method": {"name": "HSE06 supercell at one k-point, with the atoms held where r²SCAN+rVV10 left them after a search in PBEsol, and corrected for its size", "program": "VASP 6.6.1, with our DFT code for the band gap and the permittivities, and pydefect 0.10.1 for the correction", "known_error": "This sort of defect wasn't checked systematically, but donors' levels deeper than 0.1 eV were 0.3 eV from measured ones on average, and anion vacancies' 0.5 eV; those tests had no host whose gap r²SCAN closes."}, "notes": ["Charges from +3 to +1 were calculated, in a supercell of 50 atoms whose images lie 10.7 Å apart. There, at one mean-value k-point, away from Γ, VASP relaxed nine defect structures with PBEsol, and then, with r²SCAN+rVV10, the best at each charge that the defect held. A relaxation stops, often at its first step in the second functional, once it is predicted to gain under 4 meV more in the first or 8 meV in the second, and that gain is counted. One that runs out of steps may have up to 50 meV left. The size correction (after Kumagai and Oba) uses a static permittivity of 6 to 36 by axis, from our DFT code's perturbation theory with r²SCAN. That functional gives this crystal next to no gap, so the permittivity is a rough one, from a coarse k-mesh that avoids the points of high symmetry.", "The remaining notes are on the crystal's structure and ground state.", "Tb is calculated as trivalent, with its 4f electrons held in the core, so their moment and levels are left out. Its PAW file is pslibrary's, regenerated with an added f projector that was set by agreement with VASP."], "caution": "Some of these results are doubtful; see the notes after them.", "structure": {"cell": {"a": 4.056, "c": 9.167}, "sites": [["Tb", "2d", "1/3", "2/3", 0.1772], ["Si", "1a", 0, 0, 0], ["Cl", "2d", "1/3", "2/3", 0.6533]], "relaxed_in": "r²SCAN+rVV10", "starting_structure": "a calculated one from the Open Quantum Materials Database"}, "values": {"host_band_gap_eV": 0.19, "stable_charges": [3, 2, 1, 0], "further_charges_may_be_stable": true, "transition_levels": [{"charges": "+3/+2", "above_valence_band_eV": 0.11, "below_conduction_band_eV": 0.08, "kind": "shallow donor"}, {"charges": "+2/+1", "above_valence_band_eV": 0.15, "below_conduction_band_eV": 0.03, "kind": "shallow donor"}, {"charges": "+1/0", "above_valence_band_eV": 0.19, "below_conduction_band_eV": 0.0, "kind": "shallow donor"}]}, "ground_state": {"method": "r²SCAN+rVV10", "program": "our DFT code", "energy_above_hull_meV_per_atom": 0, "magnetic_order_without_4f_moments": "none"}, "notes_on_the_results": {"notes": ["VASP then ran HSE06 on two of the defect's structures and on the perfect cell, with the atoms held. Those are the states that were stable in r²SCAN or might become so, and the hybrid hasn't tested any other charge. The valence-band top is the perfect cell's highest level, moved by r²SCAN's step from its k-point to the true top, and the gap of 0.2 eV is HSE06's by our DFT code. The 4f electrons of Tb are held in the core, so any band edge, level or trapping that they would bring is left out.", "As the Fermi level rises through the gap, the defect's charge goes from +3 to +2, then +1, then 0. (+3/+2) is shallow: no deeper state of its electron was found, and a hydrogen-like model with a calculated band mass of 0.25 free-electron masses binds it by roughly 0.076 eV. (+2/+1) is shallow: no deeper state of its electron was found, and a hydrogen-like model with a calculated band mass of 0.25 free-electron masses binds it by roughly 0.034 eV. (+1/0) is shallow: no supercell had that charge, and a hydrogen-like model with a calculated band mass of 0.25 free-electron masses binds it by under 0.01 eV. No negative state was found to be stable in the gap.", "Counting from the valence-band top, the study from r²SCAN+rVV10's energies, in the same gap, has (+3/+2) shallow, about 0.076 eV from the conduction-band bottom by a hydrogen-like model; (+2/+1) shallow, about 0.034 eV from the conduction-band bottom by a hydrogen-like model; (+1/0) shallow, under 0.01 eV from the conduction-band bottom by a hydrogen-like model.", "At a charge of +3, it has 6 Tb at 3.00 to 3.03 Å, where Si had 6 Tb at 2.85 Å.", "In HSE06 some of the charge is in a band at a charge of +2, so that state is left out.", "No run was made at a charge of 0, so a deeper state there isn't ruled out. No run was made at a negative charge, since the search stops where PBEsol shows no level of the defect's own for more electrons, so such a state isn't ruled out.", "These further numbers aren't settled. A state at a charge of +2 isn't counted, since some of the charge is in a band. If it is counted, then by HSE06's own states, at +3 and +2, (+3/+2) lies 0.21 eV inside the conduction band. The energy of so spread an electron depends on the cell. At its one k-point, the perfect crystal's lowest empty level lies 0.59 eV above the conduction-band bottom, and the electron gains up to 0.10 eV by exchange with itself.", "With so narrow a gap in r²SCAN the bands are far from parabolic, so the band mass is rough, and so is a shallow level's depth. Only the nearest neighbours are listed, so longer bonds may be left out.", "A shallow level's depth isn't the hybrid's own, since the model takes its mass and permittivity from the study in r²SCAN. The level (+3/+2) lies so near the valence-band top that the charge +3 may not be stable.", "In r²SCAN+rVV10 the crystal's bands meet or nearly do, so its step to the valence-band top is rough.", "The remaining notes are on the crystal's structure and ground state.", "The ground state's bands, in r²SCAN+rVV10, touch or overlap only slightly, and that functional can close a real gap."]}, "run_times": {"this_property": ["Our DFT code, r²SCAN single point, 2 runs (5 atoms): 5 s (72 k-points) and 11 s (882 k-points) on 4 vCPUs (Intel Xeon).", "Our DFT code, r²SCAN single point with band energies, 3 runs (5 atoms): from 5 s (196 k-points, bands at 4 k-points) to 18 s (450 k-points, bands at 207 k-points) on 4 vCPUs (Intel Xeon), summing to 30 s.", "Our DFT code, r²SCAN single point with band energies (5 atoms, 450 k-points, bands at 640 k-points): 15 s on 16 vCPUs (Intel Xeon).", "Our DFT code, HSE06 single point (5 atoms, 144 k-points): 20 s on 16 vCPUs (Intel Xeon).", "Our DFT code, HSE06 single point with band energies (5 atoms, 144 k-points, bands at 6 k-points): 51 s on 16 vCPUs (Intel Xeon).", "Our DFT code, r²SCAN DFPT permittivity and Born charges with their ground state (5 atoms, 81 k-points): 1.9 min on 4 vCPUs (Intel Xeon).", "Our DFT code, r²SCAN DFPT Γ-point phonons with their ground state (5 atoms, 81 k-points): 2.8 min on 4 vCPUs (Intel Xeon).", "pydefect, finite-size charge corrections, 12 runs: 2 to 4 s each on 4 vCPUs (AMD EPYC), summing to 36 s.", "Its runs, timed or not, include those on the perfect crystal, and the semilocal search for the defect's structures."]}}